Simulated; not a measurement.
{"series": "the reactions of one bond (at Hf196–O105, one of the stack's own Hf–O bonds) in a stack of HfSiO₄ on Si(001), by the reagent", "what_changes": "the reagent", "about": "These values are gathered from the members' own records, and the series may have further members that aren't given here. A pair of members is compared in the methods that have both. The methods disagree on it if two put it in opposite orders, each by more than any stated margin, and it's otherwise too close to tell if one is within that margin. Signs are counted likewise. A percentage is null where the mean size is within the margin. Agreement between methods doesn't show that they're right.", "quantities": [{"quantity": "the barrier from the start, in eV", "methods_and_checks": ["Plane-wave PAW DFT, with waves that fade out about a cutoff of 510 eV and end at 561, the one k-point (¼, ¼, ¼) and 0.01 eV of Gaussian smearing. A learned potential proposed each route, and r²SCAN and HSE06 each relaxed its ends and its elastic band, unless a member's note says otherwise. The other hybrids are single points on HSE06's path, and the other functionals on r²SCAN's. Each member has its own lowest route, so the partner atoms can differ, as well as what the series changes. A route has a start and an end. Each is this route's own local minimum, with the reactants or the products side by side, and their lowest form can lie well under it. Against 10 measured activation energies of H₂'s reaction with dangling bonds and of the H's loss, with zero-point terms, HSE06 was 0.35 eV off on average (16% of their size). That missed our marks, but beat predicting no change between like cases. The others' mean misses were: HISS 0.36 eV (17%), r²SCAN 0.39 eV (18%). At the Si and Ge of a channel, its barriers counted from H₂ in the gas were on average 0.33 eV too low (21%), and its energies to free an H atom 0.48 eV too high (18%). Some of the measured barriers count from H₂ dissolved in the oxide, which could move that first error by 0.1 eV (6%) either way. Those are all in Si, SiGe, SiC or SiO₂, and no other material's, passivant's or step's energy was checked."], "members": [{"member": "H₂", "note": "The step is Hf–O + H₂ → Hf–H + H–O. The two paths differ in whether O107–Hf172 changes, so some of the functionals' spread may come from that.", "HSE06": 2.47, "HISS": 2.47, "r²SCAN": 2.56, "r²SCAN+rVV10": 2.55, "RPBE": 2.66}, {"member": "H₂O", "note": "The step is Hf–O + H₂O → Hf–OH + H–O. In HSE06 and r²SCAN the step between the relaxed ends differs from its name, as Si101–O235 also forms. The two paths differ in whether O107–Hf172 changes, so some of the functionals' spread may come from that.", "HSE06": 1.64, "HISS": 1.65, "r²SCAN": 1.74, "r²SCAN+rVV10": 1.8, "RPBE": 1.67}], "agreement": {"margin": 0.05, "all methods": {"on_each_member's_sign": {"agree": 2, "disagree": 0}, "on_each_pair's_order": {"agree": 1, "disagree": 0}}, "HISS against HSE06": {"on_each_member's_sign": {"agree": 2, "disagree": 0}, "on_each_pair's_order": {"agree": 1, "disagree": 0}, "mean_difference": 0.005, "mean_absolute_difference_as_percent_of_the_mean_size": 0.2, "mean_absolute_difference_in_changes_between_members_as_percent_of_their_mean_size": 1.2}, "r²SCAN against HSE06": {"on_each_member's_sign": {"agree": 2, "disagree": 0}, "on_each_pair's_order": {"agree": 1, "disagree": 0}, "mean_difference": 0.095, "mean_absolute_difference_as_percent_of_the_mean_size": 4.6, "mean_absolute_difference_in_changes_between_members_as_percent_of_their_mean_size": 1.2}, "r²SCAN+rVV10 against HSE06": {"on_each_member's_sign": {"agree": 2, "disagree": 0}, "on_each_pair's_order": {"agree": 1, "disagree": 0}, "mean_difference": 0.12, "mean_absolute_difference_as_percent_of_the_mean_size": 5.8, "mean_absolute_difference_in_changes_between_members_as_percent_of_their_mean_size": 9.6}, "RPBE against HSE06": {"on_each_member's_sign": {"agree": 2, "disagree": 0}, "on_each_pair's_order": {"agree": 1, "disagree": 0}, "mean_difference": 0.11, "mean_absolute_difference_as_percent_of_the_mean_size": 5.4, "mean_absolute_difference_in_changes_between_members_as_percent_of_their_mean_size": 19.3}}}, {"quantity": "the reverse barrier, in eV", "methods_and_checks": ["Plane-wave PAW DFT, with waves that fade out about a cutoff of 510 eV and end at 561, the one k-point (¼, ¼, ¼) and 0.01 eV of Gaussian smearing. A learned potential proposed each route, and r²SCAN and HSE06 each relaxed its ends and its elastic band, unless a member's note says otherwise. The other hybrids are single points on HSE06's path, and the other functionals on r²SCAN's. Each member has its own lowest route, so the partner atoms can differ, as well as what the series changes. A route has a start and an end. Each is this route's own local minimum, with the reactants or the products side by side, and their lowest form can lie well under it. Against 10 measured activation energies of H₂'s reaction with dangling bonds and of the H's loss, with zero-point terms, HSE06 was 0.35 eV off on average (16% of their size). That missed our marks, but beat predicting no change between like cases. The others' mean misses were: HISS 0.36 eV (17%), r²SCAN 0.39 eV (18%). At the Si and Ge of a channel, its barriers counted from H₂ in the gas were on average 0.33 eV too low (21%), and its energies to free an H atom 0.48 eV too high (18%). Some of the measured barriers count from H₂ dissolved in the oxide, which could move that first error by 0.1 eV (6%) either way. Those are all in Si, SiGe, SiC or SiO₂, and no other material's, passivant's or step's energy was checked."], "members": [{"member": "H₂", "note": "The step is Hf–O + H₂ → Hf–H + H–O. The two paths differ in whether O107–Hf172 changes, so some of the functionals' spread may come from that.", "HSE06": 0.22, "HISS": 0.2, "r²SCAN": 0.22, "r²SCAN+rVV10": 0.24, "RPBE": 0.23}, {"member": "H₂O", "note": "The step is Hf–O + H₂O → Hf–OH + H–O. In HSE06 and r²SCAN the step between the relaxed ends differs from its name, as Si101–O235 also forms. The two paths differ in whether O107–Hf172 changes, so some of the functionals' spread may come from that.", "HSE06": 0.49, "HISS": 0.39, "r²SCAN": 0.51, "r²SCAN+rVV10": 0.56, "RPBE": 0.58}], "agreement": {"margin": 0.05, "all methods": {"on_each_member's_sign": {"agree": 2, "disagree": 0}, "on_each_pair's_order": {"agree": 1, "disagree": 0}}, "HISS against HSE06": {"on_each_member's_sign": {"agree": 2, "disagree": 0}, "on_each_pair's_order": {"agree": 1, "disagree": 0}, "mean_difference": -0.06, "mean_absolute_difference_as_percent_of_the_mean_size": 16.9, "mean_absolute_difference_in_changes_between_members_as_percent_of_their_mean_size": 29.6}, "r²SCAN against HSE06": {"on_each_member's_sign": {"agree": 2, "disagree": 0}, "on_each_pair's_order": {"agree": 1, "disagree": 0}, "mean_difference": 0.01, "mean_absolute_difference_as_percent_of_the_mean_size": 2.8, "mean_absolute_difference_in_changes_between_members_as_percent_of_their_mean_size": 7.4}, "r²SCAN+rVV10 against HSE06": {"on_each_member's_sign": {"agree": 2, "disagree": 0}, "on_each_pair's_order": {"agree": 1, "disagree": 0}, "mean_difference": 0.045, "mean_absolute_difference_as_percent_of_the_mean_size": 12.7, "mean_absolute_difference_in_changes_between_members_as_percent_of_their_mean_size": 18.5}, "RPBE against HSE06": {"on_each_member's_sign": {"agree": 2, "disagree": 0}, "on_each_pair's_order": {"agree": 1, "disagree": 0}, "mean_difference": 0.05, "mean_absolute_difference_as_percent_of_the_mean_size": 14.1, "mean_absolute_difference_in_changes_between_members_as_percent_of_their_mean_size": 29.6}}}, {"quantity": "the reaction energy, in eV", "methods_and_checks": ["Plane-wave PAW DFT, with waves that fade out about a cutoff of 510 eV and end at 561, the one k-point (¼, ¼, ¼) and 0.01 eV of Gaussian smearing. A learned potential proposed each route, and r²SCAN and HSE06 each relaxed its ends and its elastic band, unless a member's note says otherwise. The other hybrids are single points on HSE06's path, and the other functionals on r²SCAN's. Each member has its own lowest route, so the partner atoms can differ, as well as what the series changes. A route has a start and an end. Each is this route's own local minimum, with the reactants or the products side by side, and their lowest form can lie well under it. Against 10 measured activation energies of H₂'s reaction with dangling bonds and of the H's loss, with zero-point terms, HSE06 was 0.35 eV off on average (16% of their size). That missed our marks, but beat predicting no change between like cases. The others' mean misses were: HISS 0.36 eV (17%), r²SCAN 0.39 eV (18%). At the Si and Ge of a channel, its barriers counted from H₂ in the gas were on average 0.33 eV too low (21%), and its energies to free an H atom 0.48 eV too high (18%). Some of the measured barriers count from H₂ dissolved in the oxide, which could move that first error by 0.1 eV (6%) either way. Those are all in Si, SiGe, SiC or SiO₂, and no other material's, passivant's or step's energy was checked."], "members": [{"member": "H₂", "note": "The step is Hf–O + H₂ → Hf–H + H–O. The two paths differ in whether O107–Hf172 changes, so some of the functionals' spread may come from that.", "HSE06": 2.24, "HISS": 2.27, "r²SCAN": 2.33, "r²SCAN+rVV10": 2.31, "RPBE": 2.44}, {"member": "H₂O", "note": "The step is Hf–O + H₂O → Hf–OH + H–O. In HSE06 and r²SCAN the step between the relaxed ends differs from its name, as Si101–O235 also forms. The two paths differ in whether O107–Hf172 changes, so some of the functionals' spread may come from that.", "HSE06": 1.15, "HISS": 1.26, "r²SCAN": 1.23, "r²SCAN+rVV10": 1.24, "RPBE": 1.09}], "agreement": {"margin": 0.05, "all methods": {"on_each_member's_sign": {"agree": 2, "disagree": 0}, "on_each_pair's_order": {"agree": 1, "disagree": 0}}, "HISS against HSE06": {"on_each_member's_sign": {"agree": 2, "disagree": 0}, "on_each_pair's_order": {"agree": 1, "disagree": 0}, "mean_difference": 0.07, "mean_absolute_difference_as_percent_of_the_mean_size": 4.1, "mean_absolute_difference_in_changes_between_members_as_percent_of_their_mean_size": 7.3}, "r²SCAN against HSE06": {"on_each_member's_sign": {"agree": 2, "disagree": 0}, "on_each_pair's_order": {"agree": 1, "disagree": 0}, "mean_difference": 0.085, "mean_absolute_difference_as_percent_of_the_mean_size": 5.0, "mean_absolute_difference_in_changes_between_members_as_percent_of_their_mean_size": 0.9}, "r²SCAN+rVV10 against HSE06": {"on_each_member's_sign": {"agree": 2, "disagree": 0}, "on_each_pair's_order": {"agree": 1, "disagree": 0}, "mean_difference": 0.08, "mean_absolute_difference_as_percent_of_the_mean_size": 4.7, "mean_absolute_difference_in_changes_between_members_as_percent_of_their_mean_size": 1.8}, "RPBE against HSE06": {"on_each_member's_sign": {"agree": 2, "disagree": 0}, "on_each_pair's_order": {"agree": 1, "disagree": 0}, "mean_difference": 0.07, "mean_absolute_difference_as_percent_of_the_mean_size": 7.7, "mean_absolute_difference_in_changes_between_members_as_percent_of_their_mean_size": 23.9}}}, {"quantity": "the top's height over the separated reactants, with the site neutral, any molecule in the gas and any carrier at the band edge of Si, in eV", "methods_and_checks": ["Plane-wave PAW DFT, with waves that fade out about a cutoff of 510 eV and end at 561, the one k-point (¼, ¼, ¼) and 0.01 eV of Gaussian smearing. A learned potential proposed each route, and r²SCAN and HSE06 each relaxed its ends and its elastic band, unless a member's note says otherwise. The other hybrids are single points on HSE06's path, and the other functionals on r²SCAN's. Each member has its own lowest route, so the partner atoms can differ, as well as what the series changes. A route has a start and an end. Each is this route's own local minimum, with the reactants or the products side by side, and their lowest form can lie well under it. Against 10 measured activation energies of H₂'s reaction with dangling bonds and of the H's loss, with zero-point terms, HSE06 was 0.35 eV off on average (16% of their size). That missed our marks, but beat predicting no change between like cases. The others' mean misses were: HISS 0.36 eV (17%), r²SCAN 0.39 eV (18%). At the Si and Ge of a channel, its barriers counted from H₂ in the gas were on average 0.33 eV too low (21%), and its energies to free an H atom 0.48 eV too high (18%). Some of the measured barriers count from H₂ dissolved in the oxide, which could move that first error by 0.1 eV (6%) either way. Those are all in Si, SiGe, SiC or SiO₂, and no other material's, passivant's or step's energy was checked."], "members": [{"member": "H₂", "note": "The step is Hf–O + H₂ → Hf–H + H–O. The two paths differ in whether O107–Hf172 changes, so some of the functionals' spread may come from that.", "HSE06": 2.74, "HISS": 2.7, "r²SCAN": 2.77, "r²SCAN+rVV10": 2.66, "RPBE": 3.19}, {"member": "H₂O", "note": "The step is Hf–O + H₂O → Hf–OH + H–O. In HSE06 and r²SCAN the step between the relaxed ends differs from its name, as Si101–O235 also forms. The two paths differ in whether O107–Hf172 changes, so some of the functionals' spread may come from that.", "HSE06": 1.65, "HISS": 1.54, "r²SCAN": 1.45, "r²SCAN+rVV10": 1.24, "RPBE": 2.33}], "agreement": {"margin": 0.05, "all methods": {"on_each_member's_sign": {"agree": 2, "disagree": 0}, "on_each_pair's_order": {"agree": 1, "disagree": 0}}, "HISS against HSE06": {"on_each_member's_sign": {"agree": 2, "disagree": 0}, "on_each_pair's_order": {"agree": 1, "disagree": 0}, "mean_difference": -0.075, "mean_absolute_difference_as_percent_of_the_mean_size": 3.4, "mean_absolute_difference_in_changes_between_members_as_percent_of_their_mean_size": 6.4}, "r²SCAN against HSE06": {"on_each_member's_sign": {"agree": 2, "disagree": 0}, "on_each_pair's_order": {"agree": 1, "disagree": 0}, "mean_difference": -0.085, "mean_absolute_difference_as_percent_of_the_mean_size": 5.2, "mean_absolute_difference_in_changes_between_members_as_percent_of_their_mean_size": 21.1}, "r²SCAN+rVV10 against HSE06": {"on_each_member's_sign": {"agree": 2, "disagree": 0}, "on_each_pair's_order": {"agree": 1, "disagree": 0}, "mean_difference": -0.245, "mean_absolute_difference_as_percent_of_the_mean_size": 11.2, "mean_absolute_difference_in_changes_between_members_as_percent_of_their_mean_size": 30.3}, "RPBE against HSE06": {"on_each_member's_sign": {"agree": 2, "disagree": 0}, "on_each_pair's_order": {"agree": 1, "disagree": 0}, "mean_difference": 0.565, "mean_absolute_difference_as_percent_of_the_mean_size": 25.7, "mean_absolute_difference_in_changes_between_members_as_percent_of_their_mean_size": 21.1}}}]}